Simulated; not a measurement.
{"formula": "Fr2NiCl5", "space_group": "P4/mmm", "property": "electric field gradients and quadrupole couplings", "method": {"name": "r²SCAN+U+rVV10 (U = 2.4 eV on Ni)", "program": "our DFT code", "known_error": "In our tests on 74 crystals, none a known magnet or with a U, 83 quadrupole couplings lay typically 10% from the measured ones, but small ones can be far off, and in four salts with nearly degenerate d orbitals Fe's Mössbauer splittings were mostly 1.6 to 3 times too large."}, "notes": ["The gradients are for atoms at rest. Vzz is the tensor's principal value of largest size. A coupling is the size of eQVzz/h, for the isotope's tabulated quadrupole moment Q (Stone, IAEA, INDC(NDS)-0833, 2021). A site's number counts its element's sites in the structure's order.", "The gradient at Ni is less sure than the known error says. In our repeats of gradients over 0.3 × 10²¹ V/m² that passed our other checks, our DFT code's and VASP's sizes differed by over a quarter at 17 of 48 sites of Ni and 12 of 44 of Ir, against 4% of all others.", "We haven't compared a gradient at Fr with measurement, so the known error doesn't cover it.", "The gradients are those of the magnetic state, whose order, uneven filling of the orbitals or slight distortion can give a site a gradient or an asymmetry that the structure's symmetry forbids. Where it makes a site's atoms differ, the largest is given. An NQR line leaves out the hyperfine field of that order, which would split it.", "The values leave out spin–orbit coupling.", "The remaining notes are on the crystal's structure and ground state.", "Nearly all the compounds of Fr from which the hull is built are copies of like elements' compounds, so a missing competing phase is likelier than usual.", "In our tests on five chlorides and bromides, the gap in r²SCAN with a U was up to 1.5 eV too narrow.", "r²SCAN+U+rVV10 can choose the wrong magnetic order, or give one to a crystal that really has none."], "caution": "The crystal's structure or ground state is in some doubt; see the notes after the results.", "structure": {"cell": {"a": 7.155, "c": 5.113}, "sites": [["Fr", "2e", 0, 0.5, 0.5], ["Ni", "1a", 0, 0, 0], ["Cl", "1b", 0, 0, 0.5], ["Cl", "4j", 0.2222, 0.2222, 0]], "relaxed_in": "r²SCAN+U+rVV10 (U = 2.4 eV on Ni)", "starting_structure": "a guess, made by putting other elements into another crystal's structure, with its cell estimated from like compounds, by learned potentials and a fit to DFT's volumes"}, "values": {"sites": {"Fr": {"Vzz_1e21_V_per_m2": 24.4, "asymmetry": 0.14}, "Ni": {"Vzz_1e21_V_per_m2": 0.25, "asymmetry": 0.0, "isotope": "61Ni", "quadrupole_coupling_size_MHz": 0.998, "highest_NQR_line_MHz": 0.499}, "Cl1": {"Vzz_1e21_V_per_m2": 15.8, "asymmetry": 0.0, "Vzz_axis": "along c (towards a neighbouring Ni)", "isotope": "35Cl", "quadrupole_coupling_size_MHz": 31.2, "highest_NQR_line_MHz": 15.6}, "Cl2": {"Vzz_1e21_V_per_m2": 22.4, "asymmetry": 0.09, "Vzz_axis": "at right angles to c (towards a neighbouring Ni)", "isotope": "35Cl", "quadrupole_coupling_size_MHz": 44.2, "highest_NQR_line_MHz": 22.1}}}, "ground_state": {"method": "r²SCAN+U+rVV10", "program": "our DFT code", "energy_above_hull_meV_per_atom": 85, "magnetic_order": "antiferromagnetic"}, "notes_on_the_results": {"notes": ["By Löwdin's projections, Cl1's p orbital along the axis of Vzz holds 1.74 electrons, and the two across it 1.96 each on average; Cl2's p orbital along the axis of Vzz holds 1.61 electrons, and the two across it 1.96 each on average. These counts move charge from anions to cations, so they compare only between sites with like neighbours, and to about 0.03 electron. In our tests such counts followed large changes of a gradient, but not always those of about 10%.", "The remaining notes are on the crystal's structure and ground state.", "The electrons with a U may settle in several states, and this is the lowest that a search found in this cell."]}, "run_times": {"this_property": ["Our DFT code, r²SCAN+U+rVV10 single point with electric field gradients (16 atoms, 72 k-points, spin-polarised): 47 s on 16 vCPUs (Intel Xeon).", "Our DFT code, r²SCAN+U+rVV10 single point (16 atoms, 72 k-points, spin-polarised): 38 s on 16 vCPUs (Intel Xeon).", "Together these used 23 vCPU-minutes."]}}